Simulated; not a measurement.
{"step": "SiF3CH3* → CH3* + SiF3*", "face": "NiSi(111)", "about": "Part of a network of reactions for the thermal atomic layer deposition of NiSi on itself. The slab was cut from the crystal at rev-vdW-DF2's lattice (a = 5.156, b = 3.364, c = 5.600 Å), and is 8.2 Å thick, with its lowest 57% of atoms held and Ni and Si outermost. In rev-vdW-DF2 it had the lowest surface energy, by only 1 to 3%, of 39 endings of 9 low-index faces that aren't polar, each in its smallest cell, at chemical potentials midway between those of the film's equilibria with its two neighbouring solids. In rev-vdW-DF2's tests of this slab with Cl, CO and an adatom, a finer k-mesh than the energies' moved an energy of adsorption by up to 0.01 eV (0.8%), a wider cell (where the site was the same) by 0.009 eV (0.7%), and more held layers by 0.03 eV (2.3%), where the percentages are of those energies' mean size.", "method": "Plane-wave PAW DFT in our DFT code. rev-vdW-DF2 made the structures and vibrations, from starts that learned potentials proposed, and r²SCAN+rVV10, optB88-vdW and RPBE are single points on those structures. optB88-vdW is close kin to rev-vdW-DF2, so their agreement shows little, and RPBE has no dispersion, so it binds large fragments too weakly. A star marks what is adsorbed. Each fragment is alone in its cell on a clean face, where a film that grows is crowded and rough. Energies are electronic, with no zero-point energy unless they say so. The slab is Ni42Si48, with its lowest 51 atoms held, in a cell of 1.16 nm² by 27.5 Å, with a dipole correction. Its k-mesh is 2×2 shifted for structures and 3×3 shifted for energies, which are extrapolated from a Gaussian smearing of 0.2 eV. Each energy had a search for lower electronic states. rev-vdW-DF2's also tested for a magnet, and the other methods have spin only where it found one. Wavenumbers are with the slab held still, so by the reduced mass the stretch of a bond to one of its atoms is too low, by up to about half where that atom is much the lighter. Reactants and products are each at their lowest found, and apart, from runs that aren't among those timed here. For a metal complex that any cycle doses, a whole silane, H2, O2, O3 and N2O, that is only among the forms in which it lands from the gas. Free molecules and solids were relaxed in rev-vdW-DF2 too, in cells and meshes of their own, and each method has one cutoff for them and the slab. Atoms count as bonded within 1.22 times the sum of their covalent radii plus 0.1 Å, and hollows of different stacking aren't told apart.", "search": "The learned potential PET-MAD began 18 scans and 40 guesses with the bonds half made, and refined the lowest, which it also tried at 24 other places. Another learned potential climbed from 32 copies of the lowest tops. DFT tried 1 of the lowest paths, and a lower one may exist. Moves between sites and conformers are taken to be faster than the step. One calculator jumped between all these structures, which is the likely cause of any warning on its trajectory's energy.", "known_errors": ["Against 15 barriers of small molecules on Ru, Rh, Ir and NiAl, derived from measurements (three are those of functionals that match molecular beams, one of them RPBE), the mean absolute error was 0.41 eV (46% of the mean size) in rev-vdW-DF2, 0.50 (55%) in r²SCAN+rVV10, 0.35 (39%) in optB88-vdW and 0.16 (18%) in RPBE. On average rev-vdW-DF2 put the 7 from the gas 0.56 eV (77%) too low, the 5 splittings on the surface 0.29 eV (31%) too low and the 3 recombinations 0.28 eV (22%) too high. In rev-vdW-DF2, 29 differences between them of over 0.2 eV (0.87 on average) were 58% off, and 86% had the right sign. So rev-vdW-DF2 missed our pass mark (0.2 eV and 25%, with differences under 50% off and 85% right in sign). RPBE met it. Trends between faces are barely tested. No measured case had a halogen, a precursor or a large ligand, or was on Mo or a silicide.", "A random 162 steps were searched again on PET-MAD alone, about three times as hard and from another seed. In rev-vdW-DF2 its top was over 0.1 eV lower (about 14% of a typical barrier) in 24, and that much higher in 11. Only 10 of the lower ones were converged saddles that lead to the products, and those were at most 0.5 eV lower.", "As a test of the program alone, VASP made r²SCAN+rVV10 single points on the same structures for 1099 steps of smaller fragments without spin. Its barriers differed from our DFT code's by a mean 0.004 eV (0.6% of their mean size), and by at most 0.03."], "outcome": "The top is a saddle that was converged on DFT's forces, with a negative curvature along its mode. DFT relaxations from its two sides gave the structures before and after it. Those could stop at 0.05 eV/Å, so either may be a shelf and no true minimum.", "top_above_the_reactants_eV": {"rev-vdW-DF2": 1.57, "r²SCAN+rVV10": 1.52, "optB88-vdW": 1.66, "RPBE": 1.9, "range": "0.38 eV, 23% of their mean size (0.14 eV without RPBE)"}, "top_above_the_free_molecule_eV": {"rev-vdW-DF2": 1.26, "r²SCAN+rVV10": 1.17, "optB88-vdW": 1.26, "RPBE": 2.01, "range": "0.84 eV, 59% of their mean size (0.09 eV without RPBE)", "signs": "agree"}, "reaction_energy_eV": {"rev-vdW-DF2": -0.97, "r²SCAN+rVV10": -1.14, "optB88-vdW": -0.94, "RPBE": -0.78, "range": "0.36 eV, 38% of their mean size (0.20 eV without RPBE)", "signs": "agree"}, "rates": {"about": "By transition-state theory, at kT/h over the highest in free energy of the top and the two sides, with no tunnelling, diffusion or count of equivalent paths. Where two fragments meet, a constant is per site, and is to be multiplied by both coverages. The adsorbate's atoms vibrate harmonically on a rigid slab, with imaginary modes and those under 50 cm⁻¹ raised to that, which understates the entropy of what is loosely bound.", "°C": [200, 300, 400], "forward": {"rev-vdW-DF2_zero_point_change_to_the_top_eV": -0.04, "rev-vdW-DF2_prefactor_over_the_top_at_300_°C_per_s": "2.8e+11", "log10_rate_constant_per_s": {"rev-vdW-DF2": [-4.8, -2.0, 0.1], "r²SCAN+rVV10": [-4.3, -1.5, 0.4], "optB88-vdW": [-5.8, -2.8, -0.6], "RPBE": [-8.3, -4.8, -2.4], "range": [4.0, 3.3, 2.8], "range_without_RPBE": [1.5, 1.3, 1.0]}}, "backward": {"rev-vdW-DF2_zero_point_change_to_the_top_eV": -0.02, "rev-vdW-DF2_prefactor_over_the_top_at_300_°C_per_s": "1.4e+12", "log10_rate_constant_per_s": {"rev-vdW-DF2": [-14.6, -9.9, -6.6], "r²SCAN+rVV10": [-15.9, -11.0, -7.6], "optB88-vdW": [-15.3, -10.5, -7.1], "RPBE": [-16.2, -11.2, -7.7], "range": [1.6, 1.3, 1.1], "range_without_RPBE": [1.3, 1.1, 1.0]}}, "from_the_gas": {"about": "Of an ideal gas that is trapped at every collision, and then either leaves or takes this step, on 15 sites a nm².", "collisions_per_site_and_s_at_10_Pa": [8100.0, 7300.0, 6800.0], "log10_chance_per_collision": {"rev-vdW-DF2": [-17.4, -15.0, -13.2], "r²SCAN+rVV10": [-16.5, -14.2, -12.5], "optB88-vdW": [-17.5, -15.0, -13.2], "RPBE": [-25.4, -21.5, -18.8], "range": [8.9, 7.3, 6.3], "range_without_RPBE": [1.0, 0.8, 0.7]}}}, "in_rev-vdW-DF2": {"apart": {"SiF3CH3*": "no bond to the slab", "CH3*": "C to 1 Si", "SiF3*": "Si to 1 Si"}, "along_the_path": {"before": {"eV_against_the_top_on_the_structures_mesh": -1.55, "parting_C1–Si5_Å": 1.83, "bonded": "no bond to the slab"}, "top": {"eV_against_the_top_on_the_structures_mesh": 0.0, "parting_C1–Si5_Å": 2.08, "bonded": "C to 1 Si; Si to 1 Si"}, "after": {"eV_against_the_top_on_the_structures_mesh": -2.22, "parting_C1–Si5_Å": 3.35, "bonded": "C to 1 Si; Si to 1 Ni"}}, "at_the_top": {"bonds_to_the_slab_Å": {"C1–Si(s)": [2.36], "Si5–Si(s)": [2.58]}, "own_bonds_Å": {"C1–H2": 1.1, "C1–H3": 1.1, "C1–H4": 1.1, "C1–Si5": 2.08, "Si5–F6": 1.61, "Si5–F7": 1.63, "Si5–F8": 1.61}, "bader_charge_e": -0.31, "bader_charges_e": {"C1": -0.67, "H2": 0.04, "H3": 0.09, "H4": 0.05, "Si5": 2.75, "F6": -0.84, "F7": -0.86, "F8": -0.85}, "work_function_eV": {"clean": 4.92, "with_it": 5.29}, "largest_move_of_a_slab_atom_Å": 0.05, "wavenumbers_cm-1": "208i 21 43 52 99 113 181 234 283 295 333 403 431 615 720 747 789 887 1173 1363 1364 2909 2968 3057", "structure_Å": "C1 0.00 0.00 2.08; H2 -0.90 0.00 1.45; H3 -0.37 -0.25 3.10; H4 0.48 0.98 2.12; Si5 1.31 -1.58 2.37; F6 2.07 -0.64 3.44; F7 2.54 -2.65 2.24; F8 0.20 -2.52 3.06; Si(s) 0.96 -0.61 0.01"}}, "notes": ["SiF3CH3* is taken as it lands from the gas, with no full bond from its Si to the slab. A form with one may be much lower, and may be the one in which it lands on another face.", "In RPBE the reactant lies above the free molecule at this structure, so that method's rates here mean little."], "run_times": ["a search for a fragment's poses with the learned potential PET-MAD (98 atoms): 852 s on 16 vCPUs (AMD EPYC).", "a search for a step's saddles with the learned potential PET-MAD (98 atoms): 2,270 s on 16 vCPUs (AMD EPYC).", "rev-vdW-DF2 search for a saddle and its ends in our DFT code, with the learned potential PET-MAD choosing the steps, 2 runs (98 atoms): 1,186 to 1,251 s each on 16 vCPUs (AMD EPYC).", "rev-vdW-DF2 relaxation of a slab in our DFT code (90 atoms): 40 s on 16 vCPUs (AMD EPYC).", "rev-vdW-DF2 single point on a slab in our DFT code, with a search for lower electronic states, 3 runs (90 to 98 atoms): 25 to 429 s each on 16 vCPUs (AMD EPYC).", "r²SCAN+rVV10 single point on a slab in our DFT code, with a search for lower electronic states, 2 runs (90 to 98 atoms): 171 to 292 s each on 16 vCPUs (AMD EPYC).", "optB88-vdW single point on a slab in our DFT code, with a search for lower electronic states, 2 runs (90 to 98 atoms): 38 to 95 s each on 16 vCPUs (AMD EPYC).", "RPBE single point on a slab in our DFT code, with a search for lower electronic states, 2 runs (90 to 98 atoms): 40 to 78 s each on 16 vCPUs (AMD EPYC).", "searches for saddles and their ends with a learned potential, and not DFT (98 atoms): 25 s on one shared H100.", "rev-vdW-DF2 force constants of an adsorbate by finite differences in our DFT code, 2 runs (98 atoms): 575 to 806 s each on 16 vCPUs (AMD EPYC)."]}